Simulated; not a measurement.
{"formula": "Pb3V2O8", "space_group": "P2_1/c", "property": "relaxed structure and formation energy", "method": {"name": "r²SCAN", "program": "dft", "known_error": "On oxides and halides in our tests, it missed measured formation enthalpies by 0.07 eV per atom and volumes by 1% on average. Its competing phases and elements may have used any of our builds. Put on one zero, their energies agreed within 0.13 meV per atom in nine of ten, but about one magnetic run in fifty ended in another state."}, "notes": ["A learned potential took the relaxation's first steps, and DFT finished it. No distortion of lower symmetry was looked for, except any that an order of spins or orbitals brings, so the crystal may be unstable against one.", "The values with spin–orbit coupling rest on a further run, with no atom moved. All the others leave it out. In our tests on four compounds of Pb, formation energies lay 0.12 eV per atom below measured enthalpies on average without the coupling, and 0.03 below with it.", "The hull is built from a list of measured and predicted phases of these elements, in the same method. Most of those were relaxed by a learned potential and then loosely by DFT, which in a few left the potential's cell as it was.", "In our tests the cohesive energies of 22 transition metals missed by 0.4 eV per atom on average, and a compound carries its elements' errors in proportion.", "Without spin–orbit coupling, which lowers free atoms of Tl, Pb, Bi and Po, the cohesive energy is too high.", "A label such as Pb1 counts that element's sites, in the structure's order.", "The formation energy is relative to fcc Pb, bcc V and O₂ molecules.", "In our tests on thirteen oxides of pentavalent V, the gap in r²SCAN was from 13% narrower than the measured one to 30% wider, and more often wider.", "With spin–orbit coupling a gap in r²SCAN is usually too narrow, so it needn't be nearer the real one than the gap without."], "structure": {"cell": {"a": 7.459, "b": 6.332, "c": 9.411, "beta": 114.83}, "sites": [["Pb", "2a", 0, 0, 0], ["Pb", "4e", 0.3849, 0.0989, 0.7889], ["V", "4e", 0.2038, 0.5195, 0.9027], ["O", "4e", 0.036, 0.044, 0.7245], ["O", "4e", 0.2464, 0.1993, 0.524], ["O", "4e", 0.2772, 0.7381, 0.0176], ["O", "4e", 0.3309, 0.0259, 0.2878]], "relaxed_in": "r²SCAN", "before_relaxation": {"source": "a calculated one from the Materials Project", "space_group": "P2_1/c", "cell": {"a": 7.457, "b": 6.33, "c": 9.41, "beta": 114.86}, "sites": [["Pb", "2a", 0, 0, 0], ["Pb", "4e", 0.3869, 0.097, 0.7897], ["V", "4e", 0.2041, 0.5183, 0.9034], ["O", "4e", 0.0374, 0.0417, 0.7249], ["O", "4e", 0.2481, 0.2021, 0.525], ["O", "4e", 0.2768, 0.7376, 0.02], ["O", "4e", 0.3325, 0.0252, 0.2883]]}}, "values": {"formation_energy_eV_per_atom": -2.076, "energy_above_hull_meV_per_atom": 0, "cohesive_energy_eV_per_atom": 5.19, "band_gap_eV": 3.23, "gap_is_direct": false, "least_direct_gap_eV": 3.27, "density_g_per_cm3": 7.01, "volume_Å3_per_atom": 15.51, "magnetic_order": "none", "formation_energy_with_spin_orbit_eV_per_atom": -1.998, "band_gap_with_spin_orbit_eV": 3.11, "least_direct_gap_with_spin_orbit_eV": 3.12, "dimensions_of_bonding": 3, "is_polar": false, "nearest_neighbours_Å": {"V–O": 1.69, "Pb–O": 2.35}, "neighbours": {"Pb1": "8 O at 2.59 to 2.80 Å", "Pb2": "5 O at 2.35 to 2.63 Å [2 more O at 3.08 to 3.16 Å]", "V": "4 O (1 at 1.69, 1 at 1.70 and 2 at 1.74 Å) [VO₄ tetrahedron, angles 105 to 115°]", "O1": "1 V at 1.69 Å and 2 Pb at 2.44 and 2.73 Å", "O2 and O3": "1 V at 1.70 to 1.74 Å and 2 Pb at 2.35 to 2.62 Å", "O4": "1 V at 1.74 Å and 3 Pb (1 at 2.41, 1 at 2.63 and 1 at 2.80 Å)"}, "shortest_distances_of_other_pairs_Å": {"Pb–V": 3.36, "Pb–Pb": 3.82}, "lowest_mixture_of_other_formulas": [{"formula": "Pb4V2O9", "space_group": "Pnma", "share_of_atoms": 0.577, "formation_energy_eV_per_atom": -1.981}, {"formula": "Pb2V2O7", "space_group": "P2_1/c", "share_of_atoms": 0.423, "formation_energy_eV_per_atom": -2.194, "structure_is_from": "the Materials Project"}], "energy_above_that_mixture_meV_per_atom": -4}, "measured": ["Measured: formation enthalpy -2374 kJ/mol (298 K).", "Measured: formation enthalpy -567.7 kcal/mol, or -1.894 eV/atom (powder, 298.15 K, from the elements, solution calorimetry).", "Measured: formation enthalpy -567.7 kcal/mol (powder, 298.15 K, from the elements, solution calorimetry).", "Measured on V2Pb3O8 (R-3m): volume 16.27 Å³/atom (diffraction)."], "notes_on_the_results": {"notes": ["Through its 8 O, Pb1 shares edges with 4 Pb and 2 V, and corners with 2 Pb and 4 V. Through its 5 O, Pb2 shares edges with 2 Pb, and corners with 3 Pb (Pb–O–Pb 98 to 107°) and 5 V. Through its 4 O, V shares an edge with 1 Pb, and corners with 7 Pb.", "Another structure of this formula, one from the Materials Project in space group C2, is level with the crystal, and has nearly the same volume.", "The relaxed crystal is itself among the listed phases, one from the Materials Project, and the Materials Project or the COD lists a sample in its space group.", "No moments survive from a start with parallel spins.", "The band gap is indirect, from the zone-boundary point k = (0.5, 0, 0) to a point near k = (0.18, 0, 0.1). At their nearest, the two edges' k-points lie 0.28 Å⁻¹ apart. The least direct gap lies at a point near k = (0.34, 0.02, 0.02). Here k is in the reciprocal axes of the conventional cell."]}, "run_times": {"relaxation_and_ground_state": ["The learned potential PET-OMat, first guess at the structure, which DFT may not use (26 atoms): 8 s on 4 vCPUs (Intel Xeon).", "r²SCAN single point, 2 runs (26 atoms, 24 k-points): 15 s and 36 s (spin-polarised) on 4 vCPUs.", "r²SCAN relaxation (26 atoms, 24 k-points, 8 steps): 9 s on 16 vCPUs (AMD EPYC).", "r²SCAN relaxation (26 atoms, 100 k-points, 2 steps): 29 s on 4 vCPUs (AMD EPYC).", "r²SCAN single point with band energies, 3 runs (26 atoms, 24 k-points): from 10 s (bands at 39 k-points) to 15 s (bands at 72 k-points) on 16 vCPUs (AMD EPYC), summing to 36 s.", "r²SCAN+SOC single point with band energies, 2 runs (26 atoms, 24 k-points): 21 s (with a search for the band edges over many further k-points) and 25 s (bands at 15 k-points) on 16 vCPUs (AMD EPYC).", "Together these used 30 vCPU-minutes."]}}